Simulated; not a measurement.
{"formula": "MnPd3O6", "space_group": "Cmmm", "property": "altermagnetism and spin splitting", "method": {"name": "r²SCAN+U (U = 1.7 eV on Mn)", "program": "dft", "known_error": "Its classing of a given order agreed with a second analysis for all 137 antiferromagnets in our tests, so it is as sure as the calculated order and structure."}, "notes": ["The remaining notes are on the crystal's structure and ground state.", "In our tests on oxides, the gap in r²SCAN with a U missed measured ones by 0.5 eV on average, and was about as often too wide as too narrow.", "r²SCAN+U can choose the wrong magnetic order, or give one to a crystal that really has none."], "values": {"is_altermagnet": false, "largest_spin_moment_within_a_sphere_μB": 4.2}, "structure": {"cell": {"a": 7.15, "b": 9.997, "c": 3.125}, "sites": [["Mn", "2a", 0, 0, 0], ["Pd", "2b", 0.5, 0, 0], ["Pd", "4f", 0.25, 0.25, 0.5], ["O", "4j", 0, 0.1528, 0.5], ["O", "8p", 0.2088, 0.3732, 0]], "relaxed_in": "r²SCAN+U (U = 1.7 eV on Mn)", "starting_structure": "a calculated one, made by putting other elements into a structure from the Materials Project or the Crystallography Open Database and relaxing it with the learned potential PET-OMat"}, "ground_state": {"method": "r²SCAN+U", "program": "dft", "energy_above_hull_meV_per_atom": 13, "magnetic_order": "antiferromagnetic"}, "notes_on_the_results": {"notes": ["In the calculated order, spins are opposed in all of the Mn–Mn pairs at 3.12 Å. The real crystal's pattern can be another.", "It isn't an altermagnet, since a translation takes one spin's atoms to the other's, which makes the two spins' bands the same at every k-point. None of the orders that were searched is one."]}}